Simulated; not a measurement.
{"formula": "La2Co2AlC", "space_group": "Immm", "property": "altermagnetism and spin splitting", "method": {"name": "r²SCAN", "program": "dft", "known_error": "Its classing of a given order agreed with a second analysis for all 137 antiferromagnets in our tests, so it is as sure as the calculated order and structure."}, "caution": "The crystal's structure or ground state is in some doubt; see the notes after the results.", "structure": {"cell": {"a": 4.216, "b": 6.024, "c": 9.065}, "sites": [["La", "4i", 0, 0, 0.3109], ["Co", "4g", 0, 0.2056, 0], ["Al", "2b", 0, 0.5, 0.5], ["C", "2d", 0.5, 0, 0.5]], "relaxed_in": "r²SCAN", "starting_structure": "a calculated one, made by putting other elements into a structure from the Materials Project or the Crystallography Open Database and relaxing it with the learned potential PET-OMat"}, "values": {"is_altermagnet": false, "largest_spin_moment_within_a_sphere_μB": 0.72}, "ground_state": {"method": "r²SCAN", "program": "dft", "energy_above_hull_meV_per_atom": 0, "magnetic_order": "antiferromagnetic"}, "notes_on_the_results": {"notes": ["In the calculated order, spins are parallel out to 2.48 Å, and opposed in all of the Co–Co pairs at 3.55 Å and in all at 4.22 Å. The real crystal's pattern can be another.", "It isn't an altermagnet, since a translation takes one spin's atoms to the other's, which makes the two spins' bands the same at every k-point. None of the orders that were searched is one.", "The remaining notes are on the crystal's structure and ground state.", "DFT often gives a metal weak moments that the real one lacks, so this one's may not be real."]}}